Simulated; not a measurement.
{"formula": "HfZrMoAu", "space_group": "P4mm", "property": "orbital make-up of the electronic states", "method": {"name": "r²SCAN, with Löwdin's projections of the states", "program": "our DFT code", "known_error": "In our tests on 61 crystals, our DFT code and VASP agreed within 0.05 eV on a centre and 1 point on a share nine times in ten, but another choice of orbitals often changes a share by 10 to 60% of itself, and typically moves a centre by 0.1 eV, or by 0.3 for an early metal's d and 0.7 for a metal's p."}, "notes": ["Our DFT code projects the states on free atoms' orbitals, made orthogonal by Löwdin's method, and our own script averages over energy, so counts and shares are approximate.", "A shell's centre is the mean energy of the middle 80% of its filled states, over all its element's atoms, and its marks are the means around their 10% and 90% points. Its count includes its share of the bonds, so a formally empty shell has one too.", "Energies are from the Fermi level, and states are counted down to −12 eV, or −17 for Hf 5d, Zr 4d and Mo 4d. A shell may have gaps between its marks, so its centre is a mean and needn't be a level. Weight in a distant band can pull a mark far out, and the centre too.", "Densities of states are of both spins, and are converged to about 5%, except beside narrow peaks and in dips. Those at the Fermi level are averaged over about 0.1 eV, so beside a steep edge they take in its tail.", "The rest of the states lies in shells that aren't named, such as most elements' outer s, or in no orbital, as between the atoms. Most metals' empty p shells aren't projected on, so their neighbours' counts and shares take in part of that weight.", "These states are calculated without spin–orbit coupling, which would split Au 5d and Hf 5d."], "values": {"filled_shells": {"Hf 5d": {"electrons_per_atom": 3.0, "centre_eV": -2.19, "lower_mark_eV": -5.5, "upper_mark_eV": -0.4}, "Zr 4d": {"electrons_per_atom": 3.0, "centre_eV": -2.02, "lower_mark_eV": -5.1, "upper_mark_eV": -0.4}, "Mo 4d": {"electrons_per_atom": 5.5, "centre_eV": -1.64, "lower_mark_eV": -3.2, "upper_mark_eV": -0.5}, "Au 5d": {"electrons_per_atom": 9.5, "centre_eV": -5.43, "lower_mark_eV": -6.1, "upper_mark_eV": -4.0}}, "states_at_the_fermi_level_per_eV_per_atom": 0.73, "mean_states_per_eV_per_atom_in_ranges_from_the_fermi_level": {"−1.5 to 0 eV": 1.02, "−0.3 to 0 eV": 0.71, "0 to 0.3 eV": 0.72, "0 to 1.5 eV": 0.6}, "shares_at_the_fermi_level_percent": {"Mo 4d": 27, "Zr 4d": 25, "Hf 5d": 23, "Au 5d": 4, "the rest": 20}, "states_at_the_fermi_level_per_eV_per_atom_of_its_element": {"Hf 5d": 0.68, "Zr 4d": 0.73, "Mo 4d": 0.81, "Au 5d": 0.13}}, "structure": {"cell": {"a": 3.398, "c": 6.566}, "sites": [["Hf", "1a", 0, 0, 0], ["Zr", "1a", 0, 0, 0.4703], ["Mo", "1b", 0.5, 0.5, 0.2333], ["Au", "1b", 0.5, 0.5, 0.7394]], "relaxed_in": "r²SCAN", "starting_structure": "a calculated one from the Alexandria database"}, "ground_state": {"method": "r²SCAN", "program": "our DFT code", "energy_above_hull_meV_per_atom": 12, "magnetic_order": "none"}, "notes_on_the_results": {"notes": ["Within 1.5 eV of the Fermi level the density of states, per eV and atom and averaged over about 0.1 eV, is highest (1.56) at −1.20 eV. It stays above half of that from −2.18 to −0.43 eV, which reaches beyond those 1.5 eV. Within 1.5 eV of the Fermi level it is lowest (0.31) at +1.20 eV."]}, "run_times": {"this_property": ["Our DFT code, r²SCAN single point with density of states (4 atoms, 726 k-points, 3,610-point k-mesh for the density of states): 39 s on 4 vCPUs (AMD EPYC)."]}}